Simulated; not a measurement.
{"fragment": "SiClF2", "formula": "SiClF2", "face": "tetragonal MoSi₂(112)", "about": "Part of a network of reactions for the thermal atomic layer deposition of MoSi2 on itself. The slab was cut from the crystal at rev-vdW-DF2's lattice (a = 3.215, c = 7.867 Å), and is 8.3 Å thick, with its lowest 57% of atoms held and Si outermost. In rev-vdW-DF2 it had the lowest surface energy of 19 endings of 9 low-index faces that aren't polar, each in its smallest cell, at chemical potentials midway between those of the film's equilibria with its two neighbouring solids. In rev-vdW-DF2's tests of this slab with Cl, CO and an adatom, a finer k-mesh than the energies' moved an energy of adsorption by up to 0.02 eV (1.8%), a wider cell (where the site was the same) by 0.03 eV (2.3%), and more held layers by 0.09 eV (7.4%), where the percentages are of those energies' mean size. Its outer atoms shift off their symmetric places, in patterns that lie within 0.02 eV a cell of one another. The film is taken to be this form of the crystal, though it may grow in another, or be amorphous.", "method": "Plane-wave PAW DFT. rev-vdW-DF2 made the structures and vibrations, from starts that learned potentials proposed, and r²SCAN+rVV10, optB88-vdW and RPBE are single points on those structures. optB88-vdW is close kin to rev-vdW-DF2, so their agreement shows little, and RPBE has no dispersion, so it binds large fragments too weakly. A star marks what is adsorbed. Each fragment is alone in its cell on a clean face, where a film that grows is crowded and rough. Energies are electronic, with no zero-point energy unless they say so. The slab is Mo24Si60, with its lowest 48 atoms held, in a cell of 1.24 nm² by 25 Å, with a dipole correction. Its k-mesh is 2×2 shifted for structures and 3×3 for energies, which are extrapolated from a Gaussian smearing of 0.2 eV. Each energy had a search for lower electronic states. rev-vdW-DF2's also tested for a magnet, and the other methods have spin only where it found one. Free molecules and solids were relaxed in rev-vdW-DF2 too, in cells and meshes of their own, and each method has one cutoff for them and the slab. Atoms count as bonded within 1.22 times the sum of their covalent radii plus 0.1 Å, and hollows of different stacking aren't told apart. Wavenumbers are with the slab held still, so by the reduced mass the stretch of a bond to one of its atoms is too low, by up to about half where that atom is much the lighter.", "search": "The learned potential PET-MAD relaxed 112 starts, which were made by docking it at random sites. It then tried 64 changes to the lowest. Another learned potential relaxed 144 more starts. DFT relaxed 5 of the proposed structures.", "known_errors": ["Against 9 binding energies of H, O and small molecules on Ru, Rh and Ir, derived from measurements, the mean absolute error was 0.33 eV (29% of the mean size) in rev-vdW-DF2, 0.49 (43%) in r²SCAN+rVV10, 0.33 (29%) in optB88-vdW and 0.29 (25%) in RPBE. In rev-vdW-DF2, all of them were too strong. RPBE's error is mostly that of NH₃ and two alkanes, which it binds too weakly or not at all. In rev-vdW-DF2, 7 differences between them of over 0.2 eV (0.61 on average) were 25% off, and 100% had the right sign. So rev-vdW-DF2 missed our pass mark (0.2 eV and 25%, with differences under 50% off and 85% right in sign). Trends between faces are barely tested. No measured case had a halogen, a precursor or a large ligand, or was on Mo or a compound.", "A random 75 early fragments were searched again, about three times as hard and from another seed. In rev-vdW-DF2 that found a state over 0.1 eV lower (3% of a mean formation energy) in 6 of them, by at most 0.8 eV. The larger ones among them had had about 50 to 65 starts on PET-MAD, where later ones have 112."], "first_starts_that_became_something_else_on_PET-MAD": {"SiF2* + Cl*": 8, "SiClF* + F*": 6, "SiF* + Cl* + F*": 1}, "formation_energy_eV": {"reaction": "2 HF(g) + SiH4(g) + HCl(g) → SiClF2* + 3.5 H2(g)", "rev-vdW-DF2": -4.22, "r²SCAN+rVV10": -4.49, "optB88-vdW": -4.41, "RPBE": -3.48, "range": "1.01 eV, 24% of their mean size (0.27 eV without RPBE)", "signs": "agree"}, "in_rev-vdW-DF2": {"bonded": "Si to 1 Si", "bonds_to_the_slab_Å": {"Si2–Si(s)": [2.33]}, "own_bonds_Å": {"F1–Si2": 1.6, "Si2–F3": 1.6, "Si2–Cl4": 2.06}, "bader_charge_e": -0.3, "bader_charges_e": {"F1": -0.85, "Si2": 2.14, "F3": -0.85, "Cl4": -0.74}, "work_function_eV": {"clean": 4.58, "with_it": 5.11}, "largest_move_of_a_slab_atom_Å": 0.11, "wavenumbers_cm-1": "16 19 24 100 145 153 223 269 379 532 822 884", "poses_and_their_eV_above_it_on_the_structures_mesh": [["Si to 1 Si", 0.0], ["Si to 1 Mo and 2 Si; Cl to 1 Si", 0.19]], "structure_Å": "F1 0.00 0.00 3.16; Si2 0.81 1.17 2.44; F3 0.23 2.54 3.03; Cl4 2.77 1.02 3.04; Si(s) 0.69 1.13 0.10"}, "doubts": ["Some of these results are doubtful; see the notes after them."], "notes_on_the_results": {"doubts": ["In DFT 1 of its 5 starts didn't stay whole, and the lowest of those became SiF2* + Cl*, so this minimum may be a high and short-lived one, whose energy is no guide to how strongly the face binds it."]}, "run_times": ["a search for a fragment's poses with the learned potential PET-MAD (88 atoms): 489 s on 16 vCPUs (AMD EPYC).", "relaxations with a learned potential, and not DFT (88 atoms): 24 s on one shared H100.", "rev-vdW-DF2 relaxation of a slab, 6 runs (84 to 88 atoms): 23 to 205 s each on 16 vCPUs (AMD EPYC).", "rev-vdW-DF2 single point on a slab, with a search for lower electronic states, 3 runs (84 to 88 atoms): 16 to 202 s each on 16 vCPUs (AMD EPYC).", "r²SCAN+rVV10 single point on a slab, with a search for lower electronic states, 2 runs (84 to 88 atoms): 92 to 121 s each on 16 vCPUs (AMD EPYC).", "optB88-vdW single point on a slab, with a search for lower electronic states, 2 runs (84 to 88 atoms): 29 to 54 s each on 16 vCPUs (AMD EPYC).", "RPBE single point on a slab, with a search for lower electronic states, 2 runs (84 to 88 atoms): 36 to 41 s each on 16 vCPUs (AMD EPYC).", "rev-vdW-DF2 force constants of an adsorbate by finite differences in the DFT code (88 atoms): 362 s on 16 vCPUs (AMD EPYC)."]}